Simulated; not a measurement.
{"formula": "NaNd2OsO6", "space_group": "P2_1/c", "property": "surface energy and band edges", "of": {"face": "(0 0 1)", "terminations": ["half a plane of O, with O at 0.12 Å and NaOs at 0.53 Å beneath it as cut", "half a plane of O, with O at 1.31 Å and 2 Nd at 1.46 Å beneath it as cut"]}, "method": {"name": "r²SCAN on a slab", "program": "our DFT code"}, "notes": ["The cut leaves half of one plane on each side, and a face that ends in a whole plane can have very different values.", "The slab's two sides differ, so its energy and stress are their means, and any pair of numbers is in the order of the terminations.", "The slab is bare and stoichiometric. A learned potential (PET-OMat) chose its cut.", "The values leave out spin–orbit coupling.", "The remaining notes are on the crystal's structure and ground state.", "Nd is calculated as trivalent, with its 4f electrons held in the core, so their moment and levels are left out. Its PAW file is pslibrary's, regenerated with an added f projector that was set by agreement with VASP.", "With spin–orbit coupling a gap in r²SCAN is usually too narrow, so it needn't be nearer the real one than the gap without.", "The ground state's values with spin–orbit coupling are our DFT code's without it, plus the changes that VASP finds in r²SCAN, since our DFT code can't add it with our PAW files that hold 4f electrons in the core.", "The magnetic orders were compared without spin–orbit coupling, which is strong on Os, and can change which is lowest.", "r²SCAN can choose the wrong magnetic order, or give one to a crystal that really has none."], "caution": "Some of these results are doubtful; see the notes after them.", "structure": {"cell": {"a": 5.52, "b": 5.935, "c": 9.6, "beta": 124.08}, "sites": [["Na", "2a", 0, 0, 0], ["Nd", "4e", 0.2259, 0.0716, 0.7471], ["Os", "2d", 0.5, 0, 0.5], ["O", "4e", 0.1564, 0.1742, 0.4486], ["O", "4e", 0.2678, 0.7189, 0.433], ["O", "4e", 0.3864, 0.0481, 0.2684]], "relaxed_in": "r²SCAN", "starting_structure": "a measured one from the Crystallography Open Database", "slab": {"atoms": 120, "thickness_A": 23.9, "surface_cell": {"a": 5.94, "b": 11.04, "gamma": 90.0}}}, "values": {"mean_surface_energy_J_per_m2": null, "ionisation_energy_eV": null, "electron_affinity_eV": null}, "ground_state": {"method": "r²SCAN", "program": "our DFT code", "energy_above_hull_meV_per_atom": 0, "magnetic_order_without_4f_moments": "antiferromagnetic"}, "notes_on_the_results": {"notes": ["As cut, the slab has an electric field inside, from a polar cut or from charge that passes between its sides, and it wasn't relaxed. Another termination of this face needn't have one. Such a field tilts a slab's levels, and makes its energy depend on its thickness. So its figures are unreliable, and none is given as a value.", "The cut breaks 16.8 Nd–O (2.38 to 2.90 Å), 4.6 Na–O (2.26 to 2.31 Å) and 4.6 Os–O (1.96 to 1.98 Å) bonds per nm², for the two new faces together.", "The remaining notes are on the crystal's structure and ground state.", "The ground state's band edges weren't searched for again with spin–orbit coupling, so its gap with that may be too wide.", "Without a U, the gap in r²SCAN of a compound with moments on an open d shell can be several times too narrow."], "on_the_method": {"known_error": "None applies, since it gives no value."}}, "run_times": {"this_property": ["The learned potential PET-OMat, first guess at the structure, which DFT may not use (20 atoms): 9 s on 4 vCPUs (AMD EPYC).", "The learned potential PET-OMat, screening and relaxations of candidate slabs, 4 runs: from 1.9 min (at most 96 atoms, 1 face) to 8.6 min (at most 96 atoms, 14 faces) on 16 vCPUs (AMD EPYC), summing to 18 min.", "Our DFT code, r²SCAN relaxation in a fixed cell, 8 runs (spin-polarised, cell with vacuum): from 66 s (40 atoms, 9 k-points, 6 steps) to 4.6 min (120 atoms, 6 k-points, 6 steps) on 16 vCPUs (Intel Xeon), summing to 18 min.", "Our DFT code, r²SCAN single point, 22 runs (spin-polarised): from 20 s (20 atoms, 4×4×4 k-mesh) to 20 min (60 atoms, 100 k-points, cell with vacuum) on 16 vCPUs (Intel Xeon), summing to 66 min.", "Our DFT code, r²SCAN single point (120 atoms, 50 k-points, spin-polarised, cell with vacuum): 42 min on 32 vCPUs (Intel Xeon).", "Our DFT code, r²SCAN single point with band energies, 5 runs (spin-polarised): from 9 s (20 atoms, 36 k-points, bands at 1 k-point) to 5.5 min (120 atoms, 12 k-points, bands at 17 k-points, cell with vacuum) on 16 vCPUs (Intel Xeon), summing to 18 min.", "Our DFT code, HSE06 single point with band energies (20 atoms, 36 k-points, bands at 5 k-points, spin-polarised): 8.7 min on 16 vCPUs (Intel Xeon).", "Our DFT code, HSE06 single point (80 atoms, 4 k-points, spin-polarised, cell with vacuum): 2.8 h on 32 vCPUs (Intel Xeon).", "Our DFT code, HSE06 single point, 3 runs (40 atoms, spin-polarised, cell with vacuum): from 26 min (6 k-points) to 41 min (9 k-points) on 16 vCPUs (Intel Xeon), summing to 95 min.", "Together these used 173 vCPU-hours.", "These runs were for 6 cuts of its faces together."]}}